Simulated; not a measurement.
{"formula": "SiO2", "space_group": "P4_12_12", "property": "infrared spectrum", "method": {"name": "r²SCAN, from the harmonic vibrations at Γ and the Born charges", "program": "dft", "known_error": "In our tests of r²SCAN on 200 measured infrared and Raman lines of 41 crystals, half of the frequencies were within 1.6% and nine in ten within 7%, soft ones worst, but no intensity was compared with a measurement."}, "notes": ["By symmetry, the optical modes are 4A1 + 5B1 + 4B2, seen in Raman spectra alone; 4A2, seen in infrared spectra alone; and 8E, seen in both Raman and infrared spectra.", "The lines are at their harmonic, transverse frequencies. Stability away from Γ wasn't calculated. Intensities are areas, averaged over directions and for a mole of the formula as it's written. A relative one has the largest as 100, and is null where symmetry forbids the line. Brackets give the direction of the field that is absorbed. Only the main shares of the kinetic energy are given.", "The remaining notes are on the crystal's structure and ground state.", "A real form can lie above another if it is made at high pressure or temperature. DFT can also misrank two forms, as r²SCAN puts rutile above anatase, and hcp Co above bcc.", "The gap in r²SCAN is typically 20 to 30% too narrow, by our tests."], "caution": "The crystal's structure or ground state is in some doubt; see the notes after the results.", "structure": {"cell": {"a": 4.982, "c": 6.921}, "sites": [["Si", "4a", 0.1979, 0.1979, 0], ["O", "8b", 0.1086, 0.7617, 0.4311]], "relaxed_in": "r²SCAN", "starting_structure": "a calculated one from the Materials Project"}, "values": {"infrared_active_lines": 12, "strongest_line_cm-1": 1084, "its_intensity_km_per_mol": 1204, "total_intensity_km_per_mol": 2443, "highest_polar_longitudinal_frequency_cm-1": 1246, "lines": [{"frequency_cm-1": 49, "symmetry": "B1", "relative_intensity": null, "raman_active": true, "kinetic_energy": "O 98%"}, {"frequency_cm-1": 120, "symmetry": "B1", "relative_intensity": null, "raman_active": true, "kinetic_energy": "O 66%, Si 34%"}, {"frequency_cm-1": 152, "symmetry": "E (⊥ c)", "relative_intensity": 0, "raman_active": true, "kinetic_energy": "O 87%"}, {"frequency_cm-1": 229, "symmetry": "A1", "relative_intensity": null, "raman_active": true, "kinetic_energy": "Si 51%, O 49%"}, {"frequency_cm-1": 273, "symmetry": "E (⊥ c)", "relative_intensity": 0, "raman_active": true, "kinetic_energy": "O 100%"}, {"frequency_cm-1": 283, "symmetry": "B2", "relative_intensity": null, "raman_active": true, "kinetic_energy": "O 91%"}, {"frequency_cm-1": 293, "symmetry": "A2 (∥ c)", "relative_intensity": 2, "raman_active": false, "kinetic_energy": "O 85%, Si 15%"}, {"frequency_cm-1": 366, "symmetry": "A1", "relative_intensity": null, "raman_active": true, "kinetic_energy": "O 98%"}, {"frequency_cm-1": 378, "symmetry": "B1", "relative_intensity": null, "raman_active": true, "kinetic_energy": "Si 52%, O 48%"}, {"frequency_cm-1": 382, "symmetry": "E (⊥ c)", "relative_intensity": 3, "raman_active": true, "kinetic_energy": "O 78%, Si 22%"}, {"frequency_cm-1": 420, "symmetry": "A1", "relative_intensity": null, "raman_active": true, "kinetic_energy": "O 76%, Si 24%"}, {"frequency_cm-1": 445, "symmetry": "B2", "relative_intensity": null, "raman_active": true, "kinetic_energy": "O 95%"}, {"frequency_cm-1": 470, "symmetry": "E (⊥ c)", "relative_intensity": 27, "raman_active": true, "kinetic_energy": "O 71%, Si 29%"}, {"frequency_cm-1": 495, "symmetry": "A2 (∥ c)", "relative_intensity": 10, "raman_active": false, "kinetic_energy": "O 69%, Si 31%"}, {"frequency_cm-1": 617, "symmetry": "E (⊥ c)", "relative_intensity": 4, "raman_active": true, "kinetic_energy": "Si 62%, O 38%"}, {"frequency_cm-1": 782, "symmetry": "B1", "relative_intensity": null, "raman_active": true, "kinetic_energy": "Si 89%", "motion": "stretches Si–O"}, {"frequency_cm-1": 786, "symmetry": "B2", "relative_intensity": null, "raman_active": true, "kinetic_energy": "Si 85%"}, {"frequency_cm-1": 787, "symmetry": "A2 (∥ c)", "relative_intensity": 8, "raman_active": false, "kinetic_energy": "Si 83%, O 17%"}, {"frequency_cm-1": 793, "symmetry": "E (⊥ c)", "relative_intensity": 0, "raman_active": true, "kinetic_energy": "Si 82%, O 18%", "motion": "stretches Si–O"}, {"frequency_cm-1": 1081, "symmetry": "A1", "relative_intensity": null, "raman_active": true, "kinetic_energy": "O 77%, Si 23%", "motion": "stretches Si–O"}, {"frequency_cm-1": 1084, "symmetry": "E (⊥ c)", "relative_intensity": 100, "raman_active": true, "kinetic_energy": "O 77%, Si 23%", "motion": "stretches Si–O"}, {"frequency_cm-1": 1085, "symmetry": "B1", "relative_intensity": null, "raman_active": true, "kinetic_energy": "O 77%, Si 23%", "motion": "stretches Si–O"}, {"frequency_cm-1": 1088, "symmetry": "A2 (∥ c)", "relative_intensity": 47, "raman_active": false, "kinetic_energy": "O 76%, Si 24%", "motion": "stretches Si–O"}, {"frequency_cm-1": 1134, "symmetry": "B2", "relative_intensity": null, "raman_active": true, "kinetic_energy": "O 100%", "motion": "stretches Si–O"}, {"frequency_cm-1": 1199, "symmetry": "E (⊥ c)", "relative_intensity": 2, "raman_active": true, "kinetic_energy": "O 78%, Si 22%", "motion": "stretches Si–O"}]}, "measured": ["The measured highest infrared-active phonon that isn't an LO mode is 1196 cm⁻¹, by infrared spectroscopy, on a powder (quoted by Coh and Vanderbilt, arXiv:0806.3737, 2008).", "A measured frequency includes anharmonicity, which a harmonic one leaves out, and a mode that the measurement doesn't see can lie higher."], "ground_state": {"method": "r²SCAN", "program": "dft", "energy_above_hull_meV_per_atom": 7, "magnetic_order": "none"}, "notes_on_the_results": {"notes": ["Only a few kinds of bond are examined in naming a mode's motion, so it may also stretch others. The measured lines, matched by symmetry and order, are as quoted by Coh and Vanderbilt (arXiv:0806.3737).", "The Born charges, as means over directions and each element's atoms, are 3.34 for Si and −1.67 for O. A line's dipole needn't follow from the mean Born charges, since their principal values run from −2.85 to −1.03 for O.", "The remaining notes are on the crystal's structure and ground state.", "The crystal's relaxation began in space group P2_12_12_1 with 24 atoms in the primitive cell, and ended within 0.03 Å of the higher symmetry of space group P4_12_12.", "The crystal lies 7 meV per atom above another structure of this formula, a measured one (COD 9005017) in space group P3_221."]}, "run_times": {"this_property": ["r²SCAN DFPT Γ-point phonons, permittivity and Born charges with their ground state (12 atoms, 64 k-points, further k-points of its own for the field's response): 20 s on 16 vCPUs (AMD EPYC)."]}}